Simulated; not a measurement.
{"formula": "ZrVSi", "space_group": "P4/nmm", "property": "altermagnetism and spin splitting", "method": {"name": "r²SCAN", "program": "dft", "known_error": "Its classing of a given order agreed with a second analysis for all 137 antiferromagnets in our tests, so it is as sure as the calculated order and structure."}, "notes": ["In the calculated order, spins are opposed in all of the V–V pairs at 2.60 Å and in none at 3.68 Å. The real crystal's pattern can be another."], "caution": "The crystal's structure or ground state is in some doubt; see the notes after the results.", "structure": {"origin_choice": 2, "cell": {"a": 3.678, "c": 7.233}, "sites": [["Zr", "2c", 0.25, 0.25, 0.3591], ["V", "2a", 0.75, 0.25, 0], ["Si", "2c", 0.25, 0.25, 0.756]], "relaxed_in": "r²SCAN", "starting_structure": "a measured one from the Crystallography Open Database"}, "values": {"is_altermagnet": false, "largest_spin_moment_within_a_sphere_μB": 0.32}, "ground_state": {"method": "r²SCAN", "program": "dft", "energy_above_hull_meV_per_atom": 0, "magnetic_order": "antiferromagnetic", "kind_of_order_is_decided_in_this_method": false}, "notes_on_the_results": {"notes": ["It isn't an altermagnet, since a translation takes one spin's atoms to the other's, which makes the two spins' bands the same at every k-point. None of the orders that were searched is one.", "The remaining notes are on the crystal's structure and ground state.", "The magnetic order is undecided, since the lowest states are too close to rank with confidence. Only some starts reach its moments, and DFT often gives such a metal moments that the real one lacks, so this one's may not be real."]}}